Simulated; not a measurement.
{"title": "Diffusion of Sb through TiC, by C vacancies", "series": ["Guests in TiC, on the C site", "Sb in conducting carbides, on a non-metal's site"], "method": "Plane-wave PAW DFT in our DFT code, in a neutral periodic cell of the ideal crystal, of fixed size, at 0 K, with no zero-point energy or spin–orbit coupling. The learned potential PET-OMat-S 1.0 proposed starting structures, and gives none of the values. r²SCAN relaxed them with quicker settings: a 2×2×2 k-mesh, a smearing of 0.2 eV, coarser grids, larger cores for a host's late metals, and plane waves that fade out around 390 eV. r²SCAN's energies are single points at those structures, on a 6×6×6 mesh (interpolated from a coarser one) with that cutoff at 390 eV and a search for lower electronic and magnetic states, and are extrapolated from a smearing of 0.1 eV to none. PBEsol, RPBE and optB86b-vdW gave single points on the coarse mesh, with spin only where r²SCAN has moments and with those structures stretched to each one's own lattice, and take r²SCAN's correction for the mesh.", "search": "The potential found 9 forms and tried 82 paths between them. r²SCAN then made 11 relaxations, screened the saddles that could matter by single points, and made 7 climbing-image elastic bands, from bent starts. No saddle's vibrations were calculated. The search allows one vacancy, within 5.6 Å of the guest, and at most one host atom on a wrong site, so it leaves out clusters of vacancies. This is diffusion through the perfect lattice, while in a real film grain boundaries are often much faster.", "definitions": "The migration barrier is the highest saddle of the lowest path found on which the guest can travel without end, over the defect's lowest form. The pair has to travel as a whole, so the vacancy must also get round the guest, or leave it and come back. A binding energy is positive where the two attract. The activation energies are the highest saddle over the lone guest on its site, with and without the cost of making the vacancy, and hold at low temperature while few guests are paired. But where a vacancy costs less than the binding energy, most guests on these sites are paired in equilibrium, so the one with equilibrium vacancies counts from the pair, and equals the migration barrier. Clusters aren't allowed for. A guest that prefers another sort of site has to pay that difference too. A removed host atom goes to a reservoir at either of two limits. Each is where the host meets that pure element (hexagonal close-packed Ti; diamond) or, if that comes first, where the other element's vacancies cost nothing. Each method has its own limits, which are named as in r²SCAN. These are outer bounds, which ignore antisites, the host's other compounds and any that the guest would form. A relaxation volume is by how much the defect would swell a free crystal, and directions are on the conventional cell's three axes.", "known_errors": "Against measurements, the main method's activation energies with equilibrium vacancies, taken at a pure element's chemical potential or midway between the two and not at these records' narrower limits, were 51% off on average (2.25 eV, and at worst 101% too high, for Mo in MoSi₂) for 10 cases in TiC, ZrC, NbC, NiAl, MoSi₂, TiSi₂, CoSi₂ and TiN, and 9 were too high. That misses our mark for the values. The other functionals erred alike. The cell's size and the search's limits explain a part. The rest, which wasn't tested, is probably that real samples are off stoichiometry, and diffuse by clusters of defects or along boundaries. So diffusion in a real film may be many decades faster. The barrier wasn't checked apart from the other terms. In tests, a final mesh 1.6 times as dense moved 9 barriers by 0.01 eV on average (0.4% of their size, and 0.03 eV at most), and 21 vacancies' formation energies by 0.03 eV on average (1.4% of their size, and 0.13 eV at most). Cells of twice the size moved 14 barriers by 0.09 eV on average (3.0% of their size, and 0.39 eV at most), and 12 vacancies' formation energies by 0.07 eV on average (2.3% of their size, and 0.29 eV at most). VASP in our DFT code's place moved 7 barriers by 0.01 eV on average (0.3% of their size, and 0.02 eV at most), and 4 vacancies' formation energies by 0.01 eV on average (0.3% of their size, and 0.02 eV at most). The search can miss a lower path or form. Of 53 routes that a test searched again, twice as hard and with other potentials, 4 ended with a saddle or a resting form over 0.1 eV lower, and 2 with one that much higher, by up to 23% of the barrier. Binding energies are less sure in proportion. The denser mesh moved 7 of them by 0.03 eV on average (9% of their size, and 0.06 eV at most), and the larger cells moved 10 by 0.04 eV (10%, and 0.14 eV at most).", "host": {"name": "TiC", "structure": "rock salt", "space_group": "Fm-3m (225)", "r²SCAN lattice constants, Å": [4.328, 4.328, 4.328], "r²SCAN bulk modulus, GPa": 263, "supercell": "128 sites, at least 12.24 Å from their images", "formation energy, eV per atom": {"r²SCAN": -1.04, "PBEsol": -0.93, "RPBE": -0.88, "optB86b-vdW": -0.97}, "r²SCAN mean Bader charges, e": {"Ti": 1.79, "C": -1.79}, "r²SCAN chemical potentials, in eV from the pure elements'": {"Ti-rich (where C vacancies cost nothing)": {"Ti": -1.29, "C": -0.8}, "C-rich": {"Ti": -2.09, "C": 0.0}}}, "values": {"migration barrier, eV": {"r²SCAN": 3.03, "PBEsol": 2.9, "RPBE": 2.67, "optB86b-vdW": 2.98}, "vacancy's formation energy, eV": {"against pure C": {"r²SCAN": 0.8, "PBEsol": 0.67, "RPBE": 0.5, "optB86b-vdW": 0.86}, "Ti-rich (where C vacancies cost nothing)": {"r²SCAN": 0.0, "PBEsol": 0.0, "RPBE": 0.0, "optB86b-vdW": 0.0}, "C-rich": {"r²SCAN": 0.8, "PBEsol": 0.67, "RPBE": 0.5, "optB86b-vdW": 0.86}}, "activation energy with equilibrium vacancies, eV": {"Ti-rich (where C vacancies cost nothing)": {"r²SCAN": 3.03, "PBEsol": 2.9, "RPBE": 2.67, "optB86b-vdW": 2.98}, "C-rich": {"r²SCAN": 3.65, "PBEsol": 3.4, "RPBE": 3.0, "optB86b-vdW": 3.66}}, "binding energy of the lowest pair, eV": {"r²SCAN": 0.18, "PBEsol": 0.17, "RPBE": 0.17, "optB86b-vdW": 0.18}, "activation energy at a fixed concentration of vacancies, eV": {"r²SCAN": 2.85, "PBEsol": 2.73, "RPBE": 2.5, "optB86b-vdW": 2.8}, "r²SCAN binding energy of a pair 5.3 Å apart, eV": 0.09, "the path's highest hop that moves the guest": {"in which": "the guest moves 2.85 Å", "its top over the lowest pair, eV": {"r²SCAN": 1.94, "PBEsol": 1.92, "RPBE": 1.73, "optB86b-vdW": 1.93}}, "directions": "That barrier is for travel in all three dimensions.", "agreement": "r²SCAN, PBEsol, RPBE and optB86b-vdW put the migration barrier from 2.67 to 3.03 eV, a spread of 12% of r²SCAN's value."}, "rates": {"about": "Each is log₁₀ of a rate in s⁻¹, as ν exp(−E/kT) with that functional's energy. ν is 18 THz, the frequency in a sine-shaped well of the limiting hop's r²SCAN height, length and mass. That leaves out the entropy and the number of equivalent hops, which can add two or more decades, and an error of 0.1 eV is 0.75 decades at 400 °C.", "one pair's passages over the highest saddle": {"100 °C": {"r²SCAN": -27.7, "PBEsol": -25.9, "RPBE": -22.8, "optB86b-vdW": -27.0}, "400 °C": {"r²SCAN": -9.5, "PBEsol": -8.5, "RPBE": -6.7, "optB86b-vdW": -9.1}, "800 °C": {"r²SCAN": -1.0, "PBEsol": -0.4, "RPBE": 0.7, "optB86b-vdW": -0.7}}}, "the lowest form, in r²SCAN": {"form": "The guest is on a site of C, 0.11 Å from its centre. Empty site: C (3.0 Å from the guest).", "guest's nearest atoms' distances, Å": {"Ti": [2.41, 2.41, 2.44, 2.44, 2.47, 2.47], "C": [3.04, 3.04, 3.04, 3.04, 3.1, 3.1]}, "guest's Bader charge, e": -0.71, "guest's Bader volume, Å³": 20.3, "guest's moment, μB": 0.0, "relaxation volume, Å³": 21.1, "atoms around the guest (x y z from it, Å)": "Ti 0.00 -0.23 2.40; Ti 0.00 2.40 -0.23; Ti -2.43 -0.08 -0.08; Ti 2.43 -0.08 -0.08; Ti 0.00 -2.47 -0.07; Ti 0.00 -0.07 -2.47; C -2.18 -0.08 2.12; C -2.18 2.12 -0.08; C 2.18 -0.07 2.12; C 2.18 2.12 -0.07; C 0.00 2.13 -2.25; C 0.00 -2.25 2.13; C 2.19 -0.07 -2.26; C -2.19 -0.07 -2.26; C -2.19 -2.26 -0.07; C 2.19 -2.26 -0.07; C 0.00 -2.25 -2.25"}, "the highest saddle, in r²SCAN": {"on a hop in which": "an atom of C moves 1.96 Å", "that atom's nearest atoms' distances, Å": {"C": [1.99], "Ti": [2.0, 2.05, 2.18], "Sb": [2.12]}, "guest's nearest atoms' distances, Å": {"C": [2.12], "Ti": [2.44, 2.44, 2.46, 2.47, 2.47, 2.48]}, "guest's Bader charge, e": -0.25, "guest's Bader volume, Å³": 18.1, "guest's moment, μB": 0.0, "relaxation volume, Å³": 26.0, "atoms around the guest (x y z from it, Å)": "C -0.68 1.50 1.34; Ti 0.06 -0.23 2.42; Ti 2.44 -0.07 -0.06; Ti -2.46 -0.10 -0.17; Ti 0.09 2.45 -0.31; Ti -0.01 -0.05 -2.47; Ti -0.04 -2.48 -0.03; C -2.08 2.07 0.04; C 2.13 -0.07 2.14; C 2.18 2.13 -0.07; C -0.02 -2.26 2.14; C 2.17 -0.07 -2.24; C 2.17 -2.25 -0.05; C -2.21 -0.07 -2.22; C 0.00 2.13 -2.31; C -2.21 -2.24 -0.04; C -0.01 -2.24 -2.22"}, "path": {"about": "Energies here are r²SCAN's with the quicker settings, over form A, which is the lowest with the final ones. These hops can be repeated without end, and each round advances the guest by 1.53 Å along [1 0 1] on average.", "forms": {"A": {"energy, eV": 0.0, "form": "The guest is on a site of C, 0.11 Å from its centre. Empty site: C (3.0 Å from the guest)."}, "B": {"energy, eV": 2.43, "form": "The guest is on a site of C, 0.06 Å from its centre. Empty or shared sites: C (3.1 Å from the guest), C (3.1 Å from the guest). An atom of C (2.1 Å from the guest) lies off the sites, 1.47 Å from an atom of C."}}, "hops": [{"from": "A", "to": "B", "in which": "an atom of C moves 1.96 Å", "top, eV": 3.12}, {"from": "B", "to": "A", "in which": "an atom of C moves 1.96 Å", "top, eV": 3.12}, {"from": "A", "to": "A", "in which": "the guest moves 2.85 Å", "top, eV": 1.96}]}, "run_times": ["r²SCAN relaxation of the perfect supercell, in our DFT code (128 atoms): 61 s on 16 vCPUs (AMD EPYC).", "r²SCAN single points at the full cutoff, on the fine mesh with a search for lower electronic states, and on the coarse mesh, in our DFT code, 2 runs (127 to 128 atoms): 346 to 355 s each on 32 vCPUs (AMD EPYC).", "single points in PBEsol, RPBE, optB86b-vdW, in our DFT code, 2 runs (127 to 128 atoms): 92 to 114 s each on 8 vCPUs (AMD EPYC).", "relaxations of a reference crystal or molecule in each functional, in our DFT code, 8 runs (2 to 8 atoms): 4 to 56 s each on 8 vCPUs (AMD EPYC).", "a search for forms and paths with the learned potential PET-OMat-S 1.0, which only proposes structures (127 atoms): 1,208 s on 8 vCPUs (AMD EPYC).", "a stretch of the search for the lowest path, which is many r²SCAN relaxations and elastic bands, in our DFT code (127 atoms): 202 s on one H100.", "r²SCAN single points at the full cutoff, on the fine mesh with a search for lower electronic states, and on the coarse mesh, in our DFT code, 6 runs (127 to 128 atoms): 27 to 36 s each on one H100.", "single points in PBEsol, RPBE, optB86b-vdW, in our DFT code, 2 runs (127 to 128 atoms): 10 to 24 s each on one H100.", "a search for single sites' forms with the learned potential PET-OMat-S 1.0, which only proposes structures, 2 runs (127 to 128 atoms): 92 to 354 s each on 4 vCPUs (AMD EPYC).", "r²SCAN relaxations of one site, in our DFT code, 2 runs (127 to 128 atoms): 51 to 108 s each on 8 vCPUs (AMD EPYC, AMD EPYC 9755)."]}